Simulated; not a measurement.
{"formula": "Sc2AlSi2", "space_group": "P4/mbm", "property": "core-level binding energy in X-ray photoemission", "of": {"line": "Al 2p3/2"}, "method": {"name": "HSE06 without the valence electrons' spin–orbit coupling, with a core electron lifted to the Fermi level on one atom in a supercell of 40 atoms, and the valence electrons relaxed (ΔSCF)", "program": "dft", "known_error": "In our tests without moments, this calculation in HSE06 missed 25 measured lines of B to Ti by 0.45 eV on average, mostly on the low side."}, "notes": ["The energies are the calculation's own, with no measured line to set their scale. In the supercell, the DFT code's search for a lower state of the electrons was off. Satellites, vibrations and surfaces are left out."], "structure": {"cell": {"a": 6.585, "c": 3.998}, "sites": [["Sc", "4g", 0.1759, 0.6759, 0], ["Al", "2b", 0, 0, 0.5], ["Si", "4h", 0.374, 0.874, 0.5]], "relaxed_in": "r²SCAN", "starting_structure": "a calculated one from the Materials Project"}, "values": {"binding_energy_from_the_fermi_level_eV": 73.22, "counted_from": "the Fermi level"}, "ground_state": {"method": "r²SCAN", "program": "dft", "energy_above_hull_meV_per_atom": 0, "magnetic_order": "none"}, "notes_on_the_results": {"notes": ["The same calculation in plain r²SCAN gives 74.64 eV. Part of that difference is the core's own, and alike in all of the element's crystals."]}, "run_times": {"this_property": ["HSE06 single point (10 atoms, 128 k-points): 21 s on 16 vCPUs (AMD EPYC).", "HSE06 ΔSCF core-level binding energy from a ground state and a spin-polarised core-hole run (40 atoms, 32 k-points): 14 min on 32 vCPUs (AMD EPYC).", "r²SCAN single point (10 atoms, 128 k-points): 7 s on 4 vCPUs (AMD EPYC).", "r²SCAN ΔSCF core-level binding energy from a ground state and a spin-polarised core-hole run (40 atoms, 32 k-points): 42 s on 16 vCPUs (AMD EPYC).", "Together these used 7.8 vCPU-hours."]}}